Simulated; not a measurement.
{"formula": "Tl2CaCl4", "space_group": "Pbca", "property": "electric field gradients and quadrupole couplings", "method": {"name": "r²SCAN+rVV10", "program": "dft", "known_error": "In our tests on 74 crystals, 83 quadrupole couplings of various elements lay typically 10% from the measured ones, and within 25% four times in five, though small ones can be far off."}, "notes": ["The gradients are for atoms at rest. Vzz is the tensor's principal value of largest size. A coupling is the size of eQVzz/h, for the isotope's tabulated quadrupole moment Q (Stone, IAEA, INDC(NDS)-0833, 2021). A site's number counts its element's sites in the structure's order.", "Spin–orbit coupling is left out, which can move the gradients at and beside Tl. In our tests it moved some heavy elements' by next to nothing, and Bi's in Bi₂Se₃ by over half.", "We haven't compared a gradient at Tl with measurement, so the known error doesn't cover it.", "The remaining notes are on the crystal's structure and ground state.", "Without spin–orbit coupling, the gap in r²SCAN+rVV10 of a halide of Tl or Pb is typically about 10% too narrow.", "With spin–orbit coupling a gap in r²SCAN+rVV10 is usually too narrow, so it needn't be nearer the real one than the gap without."], "caution": "The crystal's structure or ground state is in some doubt; see the notes after the results.", "structure": {"cell": {"a": 6.949, "b": 7.65, "c": 16.448}, "sites": [["Tl", "8c", -0.0104, 0.0806, 0.3467], ["Ca", "4a", 0, 0, 0], ["Cl", "8c", 0.0775, 0.0176, 0.8382], ["Cl", "8c", 0.1787, 0.1904, 0.5246]], "relaxed_in": "r²SCAN+rVV10", "starting_structure": "a calculated one from the Alexandria database"}, "values": {"sites": {"Tl": {"Vzz_1e21_V_per_m2": 1.94, "asymmetry": 0.62}, "Ca": {"Vzz_1e21_V_per_m2": 0.69, "asymmetry": 0.3, "isotope": "43Ca", "quadrupole_coupling_size_MHz": 0.676, "highest_NQR_line_MHz": 0.143}, "Cl1": {"Vzz_1e21_V_per_m2": -1.63, "asymmetry": 0.43, "Vzz_axis": "at 72° to its shortest bond (to Ca)", "isotope": "35Cl", "quadrupole_coupling_size_MHz": 3.21, "highest_NQR_line_MHz": 1.66}, "Cl2": {"Vzz_1e21_V_per_m2": 2.3, "asymmetry": 0.57, "Vzz_axis": "towards a neighbouring Ca", "isotope": "35Cl", "quadrupole_coupling_size_MHz": 4.54, "highest_NQR_line_MHz": 2.39}}}, "ground_state": {"method": "r²SCAN+rVV10", "program": "dft", "energy_above_hull_meV_per_atom": 42, "magnetic_order": "none"}, "notes_on_the_results": {"notes": ["By Löwdin's projections, Cl1's p orbital along the axis of Vzz holds 1.86 electrons, and the two across it 1.82 each on average; Cl2's p orbital along the axis of Vzz holds 1.81 electrons, and the two across it 1.84 each on average. These counts move charge from anions to cations, so they compare only between sites with like neighbours, and to about 0.03 electron. In our tests an imbalance of under 0.2 electron followed the gradient poorly.", "The remaining notes are on the crystal's structure and ground state.", "Another structure of this formula, one built by analogy in space group Pbam, lies 30 meV per atom below the crystal."]}, "run_times": {"this_property": ["r²SCAN+rVV10 single point with electric field gradients (28 atoms, 48 k-points): 24 s on 16 vCPUs (Intel Xeon).", "r²SCAN+rVV10 single point (28 atoms, 48 k-points): 24 s on 16 vCPUs (Intel Xeon).", "Together these used 13 vCPU-minutes."]}}